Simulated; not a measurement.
{"formula": "AgNi5Te8", "space_group": "F-43m", "property": "electric field gradients and quadrupole couplings", "method": {"name": "r²SCAN", "program": "our DFT code", "known_error": "In our tests on 74 crystals, 83 quadrupole couplings of various elements lay typically 10% from the measured ones, and within 25% four times in five, though small ones can be far off."}, "notes": ["The gradients are for atoms at rest. Vzz is the tensor's principal value of largest size. A coupling is the size of eQVzz/h, for the isotope's tabulated quadrupole moment Q (Stone, IAEA, INDC(NDS)-0833, 2021). A site's number counts its element's sites in the structure's order.", "Spin–orbit coupling is left out, which can move the gradients at and beside Te. In our tests it moved some heavy elements' by next to nothing, and Bi's in Bi₂Se₃ by over half."], "caution": "Some of these results are doubtful; see the notes after them.", "structure": {"cell": {"a": 10.871}, "sites": [["Ag", "4a", 0, 0, 0], ["Ni", "4c", 0.25, 0.25, 0.25], ["Ni", "16e", 0.6244, 0.6244, 0.6244], ["Te", "16e", 0.3836, 0.3836, 0.3836], ["Te", "16e", 0.8593, 0.8593, 0.8593]], "relaxed_in": "r²SCAN", "starting_structure": "a calculated one from the Alexandria database"}, "values": {"sites": {"Ag": {"Vzz_1e21_V_per_m2": 0.0}, "Ni1": {"Vzz_1e21_V_per_m2": 0.0}, "Ni2": {"Vzz_1e21_V_per_m2": -1.72, "asymmetry": 0.0, "Vzz_axis": "along ⟨111⟩", "isotope": "61Ni", "quadrupole_coupling_size_MHz": 6.72, "highest_NQR_line_MHz": 3.36}, "Te1": {"Vzz_1e21_V_per_m2": -1.48, "asymmetry": 0.0}, "Te2": {"Vzz_1e21_V_per_m2": 2.26, "asymmetry": 0.0}}}, "ground_state": {"method": "r²SCAN", "program": "our DFT code", "energy_above_hull_meV_per_atom": 38, "magnetic_order": "none"}, "notes_on_the_results": {"notes": ["By Löwdin's projections, Ni2's d orbitals hold 8.83 electrons, and dxy + dx²−y² − (dxz + dyz)/2 − dz² is −0.02, with z along the axis of Vzz. These counts move charge from anions to cations, so they compare only between sites with like neighbours, and to about 0.03 electron. A positive imbalance makes Vzz more positive, but uneven p orbitals, which aren't counted, often outweigh it.", "The gradient at Ni2 is less sure than the known error says. In our repeats of gradients over 0.3 × 10²¹ V/m² that passed our other checks, our DFT code's and VASP's sizes differed by over a quarter at 17 of 48 sites of Ni and 12 of 44 of Ir, against 4% of all others.", "At Te1 and Te2, a coarser mesh of k-points may change the gradient by up to a quarter, or by 0.04 × 10²¹ V/m² where it is small."]}, "run_times": {"this_property": ["Our DFT code, r²SCAN single point with electric field gradients (14 atoms, 9×9×9 k-mesh): 20 s on 16 vCPUs (Intel Xeon).", "Our DFT code, r²SCAN single point with electric field gradients (14 atoms, 7×7×7 k-mesh): 55 s on 4 vCPUs (Intel Xeon).", "Our DFT code, r²SCAN single point (14 atoms, 7×7×7 k-mesh): 72 s on 4 vCPUs (Intel Xeon).", "Together these used 14 vCPU-minutes."]}}